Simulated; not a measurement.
{"formula": "ScCo4Ga3", "space_group": "P4/mmm", "property": "optical response and colour of a metal", "method": {"name": "r²SCAN", "program": "dft", "known_error": "In our tests on 21 metals, its reflectance near 633 nm missed the measured one by 4 percentage points in the median, but by 19 to 28 in copper, TiN and AuAl₂, and in an earlier test by 38 in VN."}, "notes": ["The spectrum is that of independent particles, without local fields or spin–orbit coupling. The free electrons' damping isn't calculated, but taken as 0.1 eV. The transitions between bands are smeared by 0.1 eV, and their lifetimes, which would smooth peaks and dips, are left out.", "A reflectance is a flat surface's at normal incidence, and the colour is that of its mirror reflection in daylight. They and ε are means over polarisations. The film is free-standing and has that mean ε, and the sunlight is AM1.5G. The sphere is far smaller than the wavelength, and a value for a range is a mean over photon energy.", "These are the figures of the magnetic order that is given, and can change much with that order. The plasma energy and colour can be far off if the moments are false.", "The lowest plasmon is taken as the first energy at which ε₁ rises through zero with an ε₂ under 2, or under 5 if that zero is sharp. The strongest peak of energy loss can lie far higher. Over 8 eV ε₁ often grazes zero, so the plasmon can be many eV wide, and another zero could have counted. Its energy hasn't been tested against measurement.", "The remaining notes are on the crystal's structure and ground state.", "r²SCAN puts the magnetic metals Cr, Fe and Co too low in energy beside many of their compounds, so one that has been made can seem unstable, most of all where that element is among its competing phases.", "r²SCAN can give a metal moments that are too large, or that the real one lacks, and can choose the wrong order."], "values": {"unscreened_plasma_energy_of_free_electrons_eV": 3.71, "least_unscreened_plasma_energy_over_polarisations_eV": 2.17, "polarisation_of_plasmon_and_onset": "across c", "lowest_plasmon_eV": 17.28, "interband_onset_eV": null, "reflectance_percent": {"450 nm": 47, "550 nm": 49, "633 nm": 49, "650 nm": 49}, "permittivity_at_633_nm": {"ε1": 8.0, "ε2": 20}, "interband_ε2": {"0.5 eV": 24, "0.75 eV": 23, "1 eV": 17, "1.25 eV": 19, "1.5 eV": 20, "2 eV": 20, "3 eV": 13, "5 eV": 12}, "colour_CIELAB": {"L*": 75, "a*": 0, "b*": 2, "C*": 2}, "sunlight_absorbed_by_an_opaque_piece_percent": 49, "daylight_through_a_10_nm_film_percent": 24, "width_of_hyperbolic_range_eV": 0.0, "absorption_of_a_small_sphere_in_water_um2_per_um3": {"400 to 700 nm": 13, "700 to 1350 nm": 5.3}, "mean_interband_ε2_from_800_to_2500_nm": 21}, "structure": {"cell": {"a": 4.157, "c": 5.773}, "sites": [["Sc", "1a", 0, 0, 0], ["Co", "4i", 0, 0.5, 0.2669], ["Ga", "1b", 0, 0, 0.5], ["Ga", "1c", 0.5, 0.5, 0], ["Ga", "1d", 0.5, 0.5, 0.5]], "relaxed_in": "r²SCAN", "starting_structure": "a calculated one from the Alexandria database"}, "ground_state": {"method": "r²SCAN", "program": "dft", "energy_above_hull_meV_per_atom": 35, "magnetic_order": "antiferromagnetic"}, "notes_on_the_results": {"notes": ["The free electrons' plasma energy is 3.71 eV (4.3 across c and 2.2 along c). The plasmon is given for light polarised across c, where the crystal conducts best. That polarisation's ε₁ first rises through zero at 1.02 eV, but with an ε₂ of 19 that is too damped to count as a plasmon. The lowest zero that is sharp, or has little loss, is the plasmon at 17.28 eV.", "Up to 8 eV, the mean ε₂ of the transitions between bands has local peaks of 27 at 0.6 eV, 21 at 1.7 eV and 16 at 4.8 eV. For light polarised across c, the ε₂ of the transitions between bands is already over 1 at 0.3 eV, the lowest energy that is looked at, so no onset is given. A clear window, in which it stays under 1 just above the plasmon, is looked for only where the plasmon lies under 5 eV.", "At 633 nm, depending on the polarisation, it reflects 47% across c and 53% along c, a contrast of 6 points.", "The absorption of a small sphere of it in water has no strong, clear peak between 0.5 and 5 eV, but rises to 44 μm² per μm³ by 5 eV. The sphere's plasmon needs ε₁ near −3.5 and a small ε₂.", "From 0.31 eV to 1.01 eV, ε₁ is negative for one polarisation and positive for another, and that is the widest of several such stretches. But to count as hyperbolic it has to be larger in size than ε₂ in both, and no such range is 0.05 eV wide. Within that stretch it comes nearest at 0.46 eV, where ε is −52 + 39i across c and 22 + 29i along c."]}, "run_times": {"this_property": ["r²SCAN single point with independent-particle optics (8 atoms, 864 k-points, 58 empty bands, k·p interpolation between the k-points, spin-polarised): 23 min on 4 vCPUs (AMD EPYC)."]}}